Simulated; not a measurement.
{"material": "HfO2 with Zr on 25% of the cation sites, stress-free", "series": ["HfO2 with 8 X on cation sites, in a cell of 32 formula units, stress-free: the element X changes", "HfO2 with n Zr on cation sites, in a cell of 32 formula units, stress-free: the number n changes", "HfO2 with 8 Zr on cation sites, in a cell of 32 formula units, stress-free: the dopants' arrangement changes"], "method": "Plane-wave PAW DFT in our DFT code, with static nuclei, in a neutral periodic cell of 32 formula units, Hf24Zr8O64. Structures were searched with the learned potential PET-MAD, which also proposed the steps, and relaxed on r²SCAN+rVV10's forces at the k-point (¼, ¼, ¼). Values in r²SCAN, PBEsol and LDA are each relaxed again in that functional, on its own lattice, and HSE06's are single points on the r²SCAN+rVV10 structures. Energies, gaps and charges are taken on four k-points that include Γ, after a search for lower electronic states, which also tries spin in the main method, and in the others if the gap is narrow. A gap is between the last filled and the first empty level there, a defect's included. The smooth cutoff is centred at 570 eV, or 510 eV in HSE06. The cell's edges are free and its angles held. The polar phase's long axis is a, its polar and spacer layers alternate along b, and its polar axis is c. Space groups are those of the pure oxides. The starting state was tested for a plateau by relaxing its atoms further, towards 0.001 eV/Å, and then its cell if they moved, and any fall of over 0.5 meV per formula unit was kept. The reversed states and any minimum on a route weren't tested so. The cations are in one fixed quasi-random arrangement. Coordinations are Hoppe's effective ones, with their weighted bond lengths. The dopants' and vacancies' sites aren't searched again in the reversed state, so it can differ in energy. Uniform reversal is a climbing elastic band on which the rows of anions along c are held in step, as is the ions' net shift along a and b. The atoms are otherwise free. A barrier is its top over the starting state. That top wasn't tested for a second unstable direction, so a lower way may lie beside it. The polarisation is half the charge that a reversal moves along c, by Berry phases. Those phases, and the images' and the reversed state's energies, are at (¼, ¼, ¼). The steepest slope is the field along c at which the band's own path would run downhill throughout. Nothing is relaxed in a field, so it only estimates the intrinsic coercive field. Real films switch by nuclei and moving walls, at lower fields. The free path holds no atoms, and its barrier depends on the cell's size. It was searched with PET-MAD, on which its way between the saddles rests. The other methods have only the saddle that is highest in the main one.", "known_errors": ["The checks against measurements give mean differences, for r²SCAN+rVV10 unless another method is named. Our marks were set beforehand. A value's is in brackets, and changes between compositions or stresses have to be within 50% of their size, with 80% going the right way.", "The polarisation by the tetragonal route, against spontaneous ones inferred from Y-doped HfO2 films: 12% off on 3 values (mark 20%). This met our marks.", "That polarisation, against √3 times the remanent one of (111) HfO2 films with Ce, Y or Zr: 2.1 times as large on 5 values (mark 20%); the changes are 46% off; 2 of 2 go the right way. This missed our marks. A remanent value counts only the part of a film that is polar and switches.", "The steepest slope of a uniform reversal's energy against its polarisation, on the route where it's least, against the coercive fields along c of (111) HfO2 films with Ce, Y or Zr: 7.7 times as large on 5 values (mark 50%). This missed our marks. Films switch by nuclei and moving walls.", "Barriers have no measured values. Other dopants weren't checked, nor the effects of vacancies or strain.", "VASP's r²SCAN+rVV10 differs by 4% on 22 barriers (of 74 meV per formula unit on average).", "In undoped crystals, on 24 barriers (of 106 meV per formula unit on average), the differences from the RPA are 5% for r²SCAN+rVV10, 7% for r²SCAN, 5% for PBEsol, 9% for LDA and 12% for HSE06.", "The free path is searched twice, the second time harder, and the lower sound one is kept. ", "Our DFT code warns that the Berry phases' mesh is coarse, but 2×2×4 k-points changed 15 polarisations by 0.3% at most.", "Another quasi-random arrangement of the dopants changed 48 uniform barriers by 11% on average, and 37 meV per formula unit at most."], "starting_state": {"r²SCAN+rVV10": {"a_b_c_A": [5.241, 5.029, 5.053], "volume_per_cation_site_A3": 33.3, "by_element": {"Zr": {"coordination": 6.8, "bond_A": 2.144, "bader_charge_e": 2.69}, "Hf": {"coordination": 6.8, "bond_A": 2.133, "bader_charge_e": 2.73}, "O": {"coordination": 3.4, "bond_A": 2.134, "bader_charge_e": -1.36}}, "mean_anion_shifts_from_fluorite_A": {"tetragonal_along_a": 0.352, "polar_along_c": 0.287, "antipolar_along_c": 0.284}}, "gap_eV": {"r²SCAN+rVV10": 4.67, "HSE06": 5.82}}, "uniform_reversal": {"by the tetragonal structure": {"motion": "The threefold oxygens go back through their fluorite sites, and the same layers end polar.", "barrier_meV_per_formula_unit": {"r²SCAN+rVV10": 73.5, "r²SCAN": 72.5, "PBEsol": 69.1, "LDA": 67.4, "HSE06": 69.8}, "polarisation_uC_per_cm2": {"r²SCAN+rVV10": 53.8, "r²SCAN": 52.1, "PBEsol": 54.4, "LDA": 56.8}, "steepest_slope_as_a_field_there_and_back_MV_per_cm": {"r²SCAN+rVV10": [17.3, 17.2], "r²SCAN": [17.0, 16.8], "PBEsol": [16.4, 16.2], "LDA": [17.1, 17.0]}, "reversed_state's_energy_meV_per_formula_unit": {"r²SCAN+rVV10": -0.1, "r²SCAN": -0.1, "PBEsol": -0.1, "LDA": -0.1}, "r²SCAN+rVV10": {"tetragonal_minimum": "yes", "anions'_mean_travel_against_the_cations_A": 0.573, "effective_charge_of_an_anion_over_that_travel_e": -1.95, "images": {"charge_switched_uC_per_cm2": [0.0, 7.1, 14.0, 21.1, 28.3, 34.9, 54.0, 72.9, 79.4, 86.5, 93.7, 100.6, 107.6], "energy_meV_per_formula_unit": [0.0, 9.3, 31.3, 55.5, 70.5, 73.4, 67.4, 73.4, 70.5, 55.7, 31.3, 9.3, -0.1], "largest_force_left_eV_per_A": 0.02}}, "top": {"r²SCAN+rVV10": {"a_b_c_A": [5.204, 5.059, 5.063], "volume_per_cation_site_A3": 33.32, "by_element": {"Zr": {"coordination": 6.4, "bond_A": 2.142, "bader_charge_e": 2.7}, "Hf": {"coordination": 6.4, "bond_A": 2.126, "bader_charge_e": 2.74}, "O": {"coordination": 3.2, "bond_A": 2.13, "bader_charge_e": -1.36}}, "mean_anion_shifts_from_fluorite_A": {"tetragonal_along_a": 0.289, "polar_along_c": -0.092, "antipolar_along_c": -0.057}}, "gap_eV": {"r²SCAN+rVV10": 5.01, "HSE06": 6.17}}}, "with the layers changing roles": {"motion": "The spacer layers turn polar as the polar ones turn into spacers. Halfway is the Pbcn structure, or the tetragonal one where the antipolar shift vanishes.", "barrier_meV_per_formula_unit": {"r²SCAN+rVV10": 95.2, "r²SCAN": 67.5, "PBEsol": 93.5, "LDA": 139.3, "HSE06": 53.2}, "HSE06_along_the_band": {"about": "The r²SCAN+rVV10 top is image 4, where the start is 0. HSE06 was run on each inner image whose r²SCAN+rVV10 energy over the start is positive and exceeds 80% of HSE06's at that top, and its highest counts as its top. Its own path wasn't relaxed.", "energy_by_image_meV_per_formula_unit": {"2": 36.3, "3": 53.2, "4": 49.4, "5": 25.0, "6": 7.2, "7": 25.4, "8": 49.3, "9": 53.0, "10": 36.4}}, "another_way": "In r²SCAN+rVV10 this band keeps an antipolar shift halfway, as the Pbcn structure does. A second band to the same state, begun by the tetragonal structure, has a barrier of 73.5 meV per formula unit. So this route's other values aren't for the lowest way to that state.", "polarisation_uC_per_cm2": {"r²SCAN+rVV10": 53.8, "r²SCAN": 52.1, "PBEsol": 54.5, "LDA": 56.8}, "steepest_slope_as_a_field_there_and_back_MV_per_cm": {"r²SCAN+rVV10": [17.4, 17.3], "r²SCAN": [15.1, 15.2], "PBEsol": [16.9, 16.9], "LDA": [22.6, 22.4]}, "reversed_state's_energy_meV_per_formula_unit": {"r²SCAN+rVV10": 0.1, "r²SCAN": 0.1, "PBEsol": 0.1, "LDA": 0.1}, "antipolar_shift_near_halfway_A": {"r²SCAN+rVV10": 0.39, "r²SCAN": 0.4, "PBEsol": 0.39, "LDA": 0.38}, "r²SCAN+rVV10": {"anions'_mean_travel_against_the_cations_A": 0.573, "effective_charge_of_an_anion_over_that_travel_e": -1.95, "images": {"charge_switched_uC_per_cm2": [0.0, 10.7, 22.3, 32.4, 40.3, 48.8, 53.8, 58.8, 67.5, 75.4, 85.4, 97.0, 107.6], "energy_meV_per_formula_unit": [0.0, 16.9, 57.1, 87.0, 95.3, 85.7, 77.8, 85.7, 95.0, 86.9, 57.2, 17.1, 0.1], "largest_force_left_eV_per_A": 0.04}}, "top": {"r²SCAN+rVV10": {"a_b_c_A": [5.523, 5.006, 5.13], "volume_per_cation_site_A3": 35.46, "by_element": {"Zr": {"coordination": 5.8, "bond_A": 2.098, "bader_charge_e": 2.7}, "Hf": {"coordination": 5.8, "bond_A": 2.084, "bader_charge_e": 2.74}, "O": {"coordination": 2.9, "bond_A": 2.088, "bader_charge_e": -1.36}}, "mean_anion_shifts_from_fluorite_A": {"tetragonal_along_a": 0.485, "polar_along_c": 0.083, "antipolar_along_c": 0.311}}, "gap_eV": {"r²SCAN+rVV10": 5.28, "HSE06": 6.46}}}, "across the cation planes": {"motion": "The threefold oxygens go on through a plane of cations, by the Pbcm structure. That moves charge the opposite way to the other two routes.", "barrier_meV_per_formula_unit": {"r²SCAN+rVV10": 157.8, "r²SCAN": 171.7, "PBEsol": 161.4, "LDA": 157.2, "HSE06": 190.8}, "polarisation_uC_per_cm2": {"r²SCAN+rVV10": 67.8, "r²SCAN": 68.9, "PBEsol": 67.3, "LDA": 67.0}, "steepest_slope_as_a_field_there_and_back_MV_per_cm": {"r²SCAN+rVV10": [16.5, 16.5], "r²SCAN": [17.3, 17.3], "PBEsol": [17.0, 17.0], "LDA": [17.2, 17.3]}, "reversed_state's_energy_meV_per_formula_unit": {"r²SCAN+rVV10": 0.0, "r²SCAN": 0.0, "PBEsol": 0.0, "LDA": 0.0}, "r²SCAN+rVV10": {"anions'_mean_travel_against_the_cations_A": 0.691, "effective_charge_of_an_anion_over_that_travel_e": -2.04, "images": {"charge_switched_uC_per_cm2": [0.0, 8.3, 19.6, 34.5, 50.9, 67.7, 84.6, 101.0, 115.9, 127.2, 135.5], "energy_meV_per_formula_unit": [0.0, 10.1, 42.9, 93.7, 139.6, 157.7, 139.5, 93.4, 42.7, 10.0, 0.0], "largest_force_left_eV_per_A": 0.04}}, "top": {"r²SCAN+rVV10": {"a_b_c_A": [5.272, 4.985, 4.939], "volume_per_cation_site_A3": 32.45, "by_element": {"Zr": {"coordination": 6.2, "bond_A": 2.128, "bader_charge_e": 2.68}, "Hf": {"coordination": 6.1, "bond_A": 2.111, "bader_charge_e": 2.72}, "O": {"coordination": 3.0, "bond_A": 2.102, "bader_charge_e": -1.35}}, "mean_anion_shifts_from_fluorite_A": {"tetragonal_along_a": 0.37, "polar_along_c": 0.617, "antipolar_along_c": 0.617}}, "gap_eV": {"r²SCAN+rVV10": 4.77, "HSE06": 5.78}}}}, "easiest_uniform_route": {"r²SCAN+rVV10": "by the tetragonal structure or with the layers changing roles (within 2 meV)", "r²SCAN": "with the layers changing roles", "note": "r²SCAN+rVV10 counts the second band with the layers changing roles. The other methods have only the first bands."}, "lowest_free_path_found": {"search": "PET-MAD relaxed 14 paths, towards 3 reversed states. The one that was kept, by its r²SCAN+rVV10 top, began as the route across the cation planes, taken by single rows of oxygen. It has 5 high summits in PET-MAD, of which r²SCAN+rVV10 refined 1. No path began from the second, lower band with the layers changing roles, which might have led to a lower one.", "barrier_meV_per_formula_unit": {"r²SCAN+rVV10": 59.3, "r²SCAN": 63.9, "PBEsol": 58.6, "LDA": 58.3}, "PET-MAD": {"deepest_well_on_the_way_under_both_polar_states_meV_per_formula_unit": 13}, "r²SCAN+rVV10": {"barrier_eV_per_cell": 1.9, "barrier_over_the_lowest_uniform_one": 0.81, "rows_of_oxygen_at_the_top": {"under a fifth of the way": 5, "on their way": 3, "over four fifths of the way": 0}}, "top": {"r²SCAN+rVV10": {"a_b_c_A": [5.236, 5.001, 5.044], "volume_per_cation_site_A3": 33.02, "by_element": {"Zr": {"coordination": 6.7, "bond_A": 2.142, "bader_charge_e": 2.69}, "Hf": {"coordination": 6.7, "bond_A": 2.13, "bader_charge_e": 2.73}, "O": {"coordination": 3.4, "bond_A": 2.129, "bader_charge_e": -1.36}}, "mean_anion_shifts_from_fluorite_A": {"tetragonal_along_a": 0.354, "polar_along_c": 0.45, "antipolar_along_c": 0.451}}, "gap_eV": {"r²SCAN+rVV10": 4.69, "HSE06": 5.82}}}, "changes": {"from": "HfO2, stress-free", "the barrier to uniform reversal by the tetragonal structure, in meV per formula unit": {"r²SCAN+rVV10": -12.1, "r²SCAN": -12.1, "PBEsol": -10.7, "LDA": -11.5, "HSE06": -10.4, "methods_agree_on_the_sign": "yes"}, "the barrier to uniform reversal with the layers changing roles, in meV per formula unit": {"r²SCAN+rVV10": 2.4, "r²SCAN": 2.0, "PBEsol": 3.2, "LDA": 4.7, "HSE06": 1.2, "methods_agree_on_the_sign": "too close to tell"}, "the barrier to uniform reversal across the cation planes, in meV per formula unit": {"r²SCAN+rVV10": -9.9, "r²SCAN": -10.3, "PBEsol": -9.1, "LDA": -9.0, "HSE06": -9.3, "methods_agree_on_the_sign": "yes"}, "the barrier on the lowest free path found, in meV per formula unit": {"r²SCAN+rVV10": -1.6, "r²SCAN": -1.5, "PBEsol": -1.4, "LDA": -1.4, "methods_agree_on_the_sign": "too close to tell"}, "the polarisation that reverses by the tetragonal structure, in μC/cm²": {"r²SCAN+rVV10": -0.1, "r²SCAN": -0.1, "PBEsol": 0.0, "LDA": -0.1, "methods_agree_on_the_sign": "too close to tell"}, "the polarisation that reverses across the cation planes, in μC/cm²": {"r²SCAN+rVV10": -0.4, "r²SCAN": -0.4, "PBEsol": -0.4, "LDA": -0.4, "methods_agree_on_the_sign": "yes"}}, "r²SCAN+rVV10_structure_at_the_top_by_the_tetragonal_structure": {"cell_A": [[10.408, 0.0, 0.0], [0.0, 10.118, 0.0], [0.0, 0.0, 10.126]], "fractional_positions": {"Zr": "0.9961 0.0008 0.0245; 0.2531 0.5011 0.2746; 0.5042 0.2492 0.2733; 0.4966 0.5014 0.5240; 0.5028 0.7494 0.7737; 0.7545 0.5021 0.2738; 0.7532 0.5013 0.7741; 0.7462 0.7496 0.0238", "Hf": "0.9949 0.0016 0.5261; 0.0051 0.2478 0.2757; 0.0047 0.2483 0.7755; 0.9961 0.5015 0.0253; 0.9952 0.5014 0.5258; 0.0040 0.7481 0.2761; 0.0045 0.7471 0.7753; 0.2540 0.0011 0.2760; 0.2549 0.0019 0.7756; 0.2455 0.2479 0.0257; 0.2452 0.2471 0.5263; 0.2550 0.5011 0.7755; 0.2453 0.7489 0.0254; 0.2445 0.7472 0.5257; 0.4959 0.0019 0.0250; 0.4952 0.0026 0.5243; 0.5039 0.2487 0.7751; 0.4952 0.5034 0.0252; 0.5037 0.7495 0.2748; 0.7543 0.0024 0.2752; 0.7536 0.0026 0.7746; 0.7466 0.2483 0.0246; 0.7457 0.2483 0.5250; 0.7455 0.7495 0.5244", "O": "0.1492 0.1194 0.1472; 0.1007 0.1168 0.3961; 0.1483 0.1169 0.6461; 0.1022 0.1193 0.8959; 0.0944 0.3663 0.1368; 0.1572 0.3635 0.3864; 0.0928 0.3645 0.6356; 0.1577 0.3654 0.8862; 0.1480 0.6193 0.1453; 0.1005 0.6178 0.3965; 0.1481 0.6171 0.6463; 0.1014 0.6181 0.8958; 0.0930 0.8650 0.1364; 0.1574 0.8639 0.3852; 0.0917 0.8638 0.6348; 0.1559 0.8661 0.8858; 0.3982 0.1304 0.1460; 0.3505 0.1308 0.3975; 0.3984 0.1296 0.6474; 0.3511 0.1330 0.8961; 0.3449 0.3838 0.1342; 0.4064 0.3847 0.3849; 0.3428 0.3817 0.6366; 0.4084 0.3868 0.8841; 0.3983 0.6321 0.1463; 0.3507 0.6329 0.3961; 0.3969 0.6292 0.6469; 0.3503 0.6316 0.8974; 0.3424 0.8847 0.1354; 0.4071 0.8861 0.3846; 0.3425 0.8829 0.6360; 0.4055 0.8861 0.8858; 0.6492 0.1195 0.1460; 0.6015 0.1192 0.3966; 0.6484 0.1196 0.6464; 0.6008 0.1187 0.8962; 0.5949 0.3673 0.1342; 0.6569 0.3668 0.3867; 0.5939 0.3657 0.6360; 0.6576 0.3633 0.8843; 0.6475 0.6205 0.1461; 0.6011 0.6212 0.3962; 0.6485 0.6208 0.6459; 0.6007 0.6187 0.8961; 0.5923 0.8674 0.1362; 0.6571 0.8663 0.3848; 0.5927 0.8668 0.6341; 0.6554 0.8674 0.8852; 0.8989 0.1318 0.1470; 0.8512 0.1315 0.3970; 0.8985 0.1322 0.6469; 0.8512 0.1306 0.8964; 0.8444 0.3844 0.1339; 0.9081 0.3844 0.3849; 0.8436 0.3852 0.6336; 0.9080 0.3832 0.8857; 0.8995 0.6308 0.1472; 0.8515 0.6320 0.3971; 0.8986 0.6326 0.6461; 0.8524 0.6297 0.8969; 0.8428 0.8848 0.1364; 0.9072 0.8851 0.3851; 0.8417 0.8867 0.6340; 0.9051 0.8827 0.8846"}}, "run_times": ["tighter r²SCAN+rVV10 relaxations of the phases in our DFT code, 15 runs (96 atoms): 60 to 185 s each on 8 vCPUs (AMD EPYC, Intel Xeon).", "one route's r²SCAN+rVV10 relaxations and elastic bands in our DFT code, with starts and steps from PET-MAD, 4 runs (96 atoms): 546 to 923 s each on 8 vCPUs (AMD EPYC, Intel Xeon).", "a search for paths with PET-MAD, and its r²SCAN+rVV10 saddles in our DFT code, 2 runs (96 atoms): 1,241 to 1,501 s each on 16 vCPUs (Intel Xeon).", "r²SCAN+rVV10 single points in our DFT code, with a search for lower electronic states and Bader charges (96 atoms): 2,930 s on 8 vCPUs (Intel Xeon).", "the phases, bands and saddle relaxed again in r²SCAN, in our DFT code, with steps from PET-MAD (96 atoms): 2,591 s on 8 vCPUs (Intel Xeon).", "tighter r²SCAN relaxations of the phases in our DFT code (96 atoms): 259 s on 8 vCPUs (AMD EPYC).", "r²SCAN single points in our DFT code, with a search for lower electronic states (96 atoms): 1,358 s on 8 vCPUs (Intel Xeon).", "the phases, bands and saddle relaxed again in PBEsol, in our DFT code, with steps from PET-MAD (96 atoms): 2,078 s on 8 vCPUs (Intel Xeon).", "tighter PBEsol relaxations of the phases in our DFT code (96 atoms): 240 s on 8 vCPUs (Intel Xeon).", "PBEsol single points in our DFT code, with a search for lower electronic states (96 atoms): 392 s on 8 vCPUs (Intel Xeon).", "the phases, bands and saddle relaxed again in LDA, in our DFT code, with steps from PET-MAD (96 atoms): 1,733 s on 8 vCPUs (AMD EPYC).", "tighter LDA relaxations of the phases in our DFT code (96 atoms): 227 s on 8 vCPUs (AMD EPYC).", "LDA single points in our DFT code, with a search for lower electronic states (96 atoms): 452 s on 8 vCPUs (Intel Xeon).", "HSE06 single points in our DFT code, with a search for lower electronic states (96 atoms): 5,274 s on 16 vCPUs (Intel Xeon).", "r²SCAN+rVV10 single points in our DFT code, with a search for lower electronic states and Berry phases (96 atoms): 2,486 s on 8 vCPUs (Intel Xeon).", "r²SCAN single points in our DFT code, with a search for lower electronic states and Berry phases (96 atoms): 5,494 s on 8 vCPUs (Intel Xeon).", "PBEsol single points in our DFT code, with a search for lower electronic states and Berry phases (96 atoms): 668 s on 8 vCPUs (AMD EPYC).", "LDA single points in our DFT code, with a search for lower electronic states and Berry phases (96 atoms): 842 s on 8 vCPUs (Intel Xeon).", "r²SCAN+rVV10 single points in our DFT code, with a search for lower electronic states, 3 runs (96 atoms): 258 to 446 s each on 8 vCPUs (AMD EPYC, Intel Xeon).", "HSE06 single points in our DFT code, with a search for lower electronic states (96 atoms): 80 s on one H100."]}